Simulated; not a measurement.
{"formula": "CuFe2(PO4)3", "space_group": "C2/c", "property": "electric field gradients and quadrupole couplings", "method": {"name": "r²SCAN+U (U = 3 eV on Cu and 2.5 eV on Fe)", "program": "dft", "known_error": "In our tests on 74 crystals, none a known magnet or with a U, 83 quadrupole couplings lay typically 10% from the measured ones, but small ones can be far off, and in four salts with nearly degenerate d orbitals Fe's Mössbauer splittings were mostly 1.6 to 3 times too large."}, "notes": ["The gradients are for atoms at rest. Vzz is the tensor's principal value of largest size. A coupling is the size of eQVzz/h, for the isotope's tabulated quadrupole moment Q (Stone, IAEA, INDC(NDS)-0833, 2021). A site's number counts its element's sites in the structure's order.", "The gradients are those of the magnetic state, whose order, uneven filling of the orbitals or slight distortion can give a site a gradient or an asymmetry that the structure's symmetry forbids. Where it makes a site's atoms differ, the largest is given. An NQR line leaves out the hyperfine field of that order, which would split it.", "The remaining notes are on the crystal's structure and ground state.", "r²SCAN+U can choose the wrong magnetic order, or give one to a crystal that really has none.", "With a U, an order of the d orbitals can distort a crystal far more than it really does."], "caution": "Some of these results are doubtful; see the notes after them.", "structure": {"cell": {"a": 14.239, "b": 8.524, "c": 8.719, "beta": 125.34}, "sites": [["Cu", "4c", 0.25, 0.25, 0], ["Fe", "8f", 0.1068, 0.2484, 0.1469], ["P", "4e", 0, 0.9539, 0.25], ["P", "8f", 0.15, 0.4049, 0.5357], ["O", "8f", 0.035, 0.3582, 0.4984], ["O", "8f", 0.0558, 0.0535, 0.179], ["O", "8f", 0.0961, 0.1504, 0.9114], ["O", "8f", 0.1608, 0.3531, 0.3809], ["O", "8f", 0.1713, 0.4156, 0.0573], ["O", "8f", 0.236, 0.3283, 0.7291]], "relaxed_in": "r²SCAN+U (U = 3 eV on Cu and 2.5 eV on Fe)", "starting_structure": "a calculated one from the Materials Project"}, "values": {"sites": {"Cu": {"Vzz_1e21_V_per_m2": -21.8, "asymmetry": 0.21, "Vzz_axis": "at 86° to its shortest bond (to O)", "isotope": "63Cu", "quadrupole_coupling_size_MHz": 116, "highest_NQR_line_MHz": 58.5}, "Fe": {"Vzz_1e21_V_per_m2": 2.68, "asymmetry": 0.58}, "P1": {"Vzz_1e21_V_per_m2": 0.73, "asymmetry": 0.15}, "P2": {"Vzz_1e21_V_per_m2": 1.37, "asymmetry": 0.8}, "O1": {"Vzz_1e21_V_per_m2": 9.99, "asymmetry": 0.36, "isotope": "17O", "quadrupole_coupling_size_MHz": 6.18, "highest_NQR_line_MHz": 1.81}, "O2": {"Vzz_1e21_V_per_m2": 10.3, "asymmetry": 0.2, "isotope": "17O", "quadrupole_coupling_size_MHz": 6.39, "highest_NQR_line_MHz": 1.9}, "O3": {"Vzz_1e21_V_per_m2": 9.49, "asymmetry": 0.96, "isotope": "17O", "quadrupole_coupling_size_MHz": 5.87, "highest_NQR_line_MHz": 1.56}, "O4": {"Vzz_1e21_V_per_m2": 9.99, "asymmetry": 0.21, "isotope": "17O", "quadrupole_coupling_size_MHz": 6.18, "highest_NQR_line_MHz": 1.84}, "O5": {"Vzz_1e21_V_per_m2": -9.74, "asymmetry": 0.9, "isotope": "17O", "quadrupole_coupling_size_MHz": 6.03, "highest_NQR_line_MHz": 1.62}, "O6": {"Vzz_1e21_V_per_m2": -9.66, "asymmetry": 0.7, "isotope": "17O", "quadrupole_coupling_size_MHz": 5.98, "highest_NQR_line_MHz": 1.66}}}, "ground_state": {"method": "r²SCAN+U", "program": "dft", "energy_above_hull_meV_per_atom": 82, "magnetic_order": "ferrimagnetic"}, "notes_on_the_results": {"notes": ["By Löwdin's projections, Cu's d orbitals hold 9.19 electrons, and dxy + dx²−y² − (dxz + dyz)/2 − dz² is −0.69, with z along the axis of Vzz. These counts move charge from anions to cations, so they compare only between sites with like neighbours, and to about 0.03 electron. A positive imbalance makes Vzz more positive, but uneven p orbitals, which aren't counted, often outweigh it.", "At Fe, P1, P2, O1, O2, O3, O4, O5 and O6, a coarser mesh of k-points may change the gradient by up to a quarter, or by 0.04 × 10²¹ V/m² where it is small.", "Where the asymmetry is near 1, Vzz's sign and axis say little.", "The remaining notes are on the crystal's structure and ground state.", "The crystal's relaxation began in space group R-3c with 36 atoms in the primitive cell, and didn't keep that symmetry.", "The electrons with a U may settle in several states, and this is the lowest that a search found in this cell.", "The ground state's Fermi level lies about 0.4 eV below a gap of about 1.4 eV, with 2 holes between them for every 36 atoms.", "The crystal comes out as a metal with its U, which suits insulators: a U favours moments, and an order of charges or orbitals that would open a gap can be missed."]}, "run_times": {"this_property": ["r²SCAN+U single point with electric field gradients, 2 runs (36 atoms, spin-polarised): 66 s (5×5×5 k-mesh) and 1.8 min (252 k-points) on 16 vCPUs (AMD EPYC).", "r²SCAN+U single point (36 atoms, 192 k-points, spin-polarised): 2.2 min on 16 vCPUs (AMD EPYC).", "Together these used 80 vCPU-minutes."]}}